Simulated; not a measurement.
{"material": "amorphous SiO₂/largely crystalline HfO₂ with an oxide layer of 50% Be and 50% Ti", "family": "dipole layers between amorphous silica and largely crystalline hafnia", "design": {"dopant": "Ti", "codopant": "Be", "share": 50}, "added_cations_1e14_per_cm2": {"Be": 3.63, "Ti": 3.63}, "method": "Learned potentials made this structure. NEP89 quenched the two films, and PET-MAD relaxed them, and then, with every mass set to 25 u, melted the middle of the stack at 5000 K, held it at 3200 K for 4.5 ps, cooled it to 1400 K in 9 ps and then to 100 K, and relaxed it. r²SCAN at 500 eV (PAW, Γ point, dipole correction) then relaxed it for up to 12 steps, towards 0.12 eV/Å. Atoms tagged 0 stayed where the potentials put them, and those tagged 2 moved as one body. The undoped stacks' and crystalline oxides' values were calculated beforehand in the DFT code, with the same PAW files. A threshold shift is the vacuum step of a blank, which is the same stack with a layer of HfO₂, less this stack's.", "check_against_measurements": "This method missed its check: for six elements, differences between mean shifts were 0.32 V off, where 0.25 was allowed and predicting no change gives 0.44. That supports a large change's direction, and not its size. The other quantities are unchecked. No measured shift was compared for Be. Measured with Ti alone, in other stacks: about +0.25 V for 1 nm of its oxide (Maeng et al., Applied Physics Letters 96, 082905, 2010).", "limits": "There is no silicon channel, gate metal or fixed charge, and the layer was put at the interface by hand. The potentials have no explicit long-range electrostatics. PET-MAD's energies favour large dipoles more than r²SCAN's do, so it probably exaggerates differences between layers. The slab's free faces can set its gap. The melt's height is fixed by an assumed volume for each oxide, which the added thickness mostly repeats.", "note": "This is one small glass. Its step scatters from glass to glass by 0.6 to 1.2 V, depending on the layer, so only the mean of many is a prediction. A state's shares are as the DFT code divides it among the atoms, and another division would give other shares.", "zero_of_the_shifts": "The blank only adds HfO₂ to HfO₂, which should shift nothing, yet its vacuum step lies 0.26 ± 0.05 V from that of the stack with no layer, for an unknown cause. So the zero of these shifts is unsure by about that much, and those from the blank were mostly more negative than the measured ones.", "threshold_shift_of_all_cells_V": {"mean": 0.081, "standard_error": 0.068, "cells": 128, "mean_from_the_stack_with_no_layer": 0.345}, "r2SCAN": {"vacuum_step_hafnia_less_silica_eV": -2.233, "slab_gap_eV": 2.707, "highest_filled_state_shares": {"O": 0.93, "Si": 0.02, "Hf": 0.01, "Ti": 0.01, "Be": 0.03}, "lowest_empty_state_shares": {"O": 0.2, "Si": 0.01, "Hf": 0.01, "Ti": 0.78, "Be": 0.0}, "threshold_shift_V": 1.283, "largest_force_left_eV_per_angstrom": 0.066, "dopants": {"Be": {"effective_coordination_number": 3.07, "oxygen_bond_angstrom": 1.549, "share_of_its_oxygens_on_Si": 0.58, "share_of_its_oxygens_on_Hf": 0.25}, "Ti": {"effective_coordination_number": 4.41, "oxygen_bond_angstrom": 1.868, "share_of_its_oxygens_on_Si": 0.53, "share_of_its_oxygens_on_Hf": 0.35}}, "Si_O_Si_bridges": 41, "oxygens_on_one_Si": 14, "O_O_bonds": 0}, "structure_from_the_learned_potentials": {"cell_angstrom": [10.5, 10.5, 28.0], "elements": "O O O O Si O O Si O O O Si O O Si O O Si O O O O O O O O O O Si O Si O Si O O Si O Si O O O O Si O Si O O Si O O Si Si Si O O Si O O O O O Si Si O Si Si O Si Si Si O O O O O O O O O O Hf Hf Hf Hf Hf O Hf O O Hf Hf O O O O O O O O Hf O O O Hf Hf O Hf O O Hf Hf O Hf O O Hf O O O O O O Hf O O Hf Hf Hf O O Hf Hf Hf O Hf O O O O O O O O O Ti O O Be Be O O Be Ti Ti O O O O O O Ti O Be O", "tags": "01000010101100001000110010110110011101110110101010101000111111100011011021212121222121112212122222112212122111122221211112211211211122221111122111111111111111111111", "positions_angstrom": [[1.927, 1.31, 7.521], [7.993, 9.062, 11.99], [3.949, 4.829, 5.749], [0.362, 1.265, 5.4], [1.901, 1.433, 5.888], [4.692, 8.739, 5.265], [6.623, 6.774, 11.939], [2.369, 4.428, 5.879], [0.502, 1.458, 13.316], [0.579, 6.617, 7.323], [4.361, 5.906, 11.584], [8.086, 7.461, 11.64], [9.398, 4.539, 7.1], [5.057, 4.369, 7.95], [8.849, 8.543, 5.945], [2.846, 0.21, 5.373], [2.615, 8.095, 15.618], [0.757, 1.27, 8.637], [10.086, 7.746, 5.224], [2.122, 8.178, 5.744], [9.119, 1.038, 11.52], [9.158, 6.729, 12.613], [7.41, 8.107, 5.312], [7.438, 3.297, 8.326], [5.284, 2.597, 9.937], [5.612, 6.641, 6.559], [2.479, 8.608, 10.572], [0.508, 9.512, 11.99], [5.364, 5.053, 6.519], [2.14, 5.94, 12.89], [3.126, 4.909, 12.099], [6.166, 9.104, 7.383], [8.04, 3.655, 6.849], [2.181, 4.244, 10.953], [0.118, 5.027, 9.46], [9.046, 8.402, 9.108], [9.86, 1.13, 7.832], [9.713, 2.139, 12.541], [4.072, 0.271, 11.044], [0.731, 2.577, 9.54], [2.357, 2.89, 5.326], [8.448, 9.858, 9.569], [7.41, 8.812, 15.015], [6.804, 4.389, 6.038], [0.683, 3.868, 10.475], [1.598, 4.3, 7.335], [4.896, 8.449, 9.869], [5.981, 8.136, 6.076], [6.636, 0.65, 11.1], [1.528, 5.65, 5.125], [5.308, 1.018, 10.244], [9.491, 1.085, 6.245], [6.067, 3.77, 9.097], [8.904, 10.156, 5.794], [3.611, 9.394, 7.571], [0.962, 7.053, 5.806], [9.328, 5.539, 15.055], [0.074, 8.276, 9.611], [8.285, 7.295, 10.04], [1.101, 0.099, 9.645], [6.482, 4.911, 10.102], [8.057, 10.41, 11.05], [3.911, 9.139, 11.032], [8.875, 8.168, 7.519], [4.966, 9.235, 8.462], [0.256, 5.11, 7.838], [4.269, 8.611, 12.512], [9.612, 6.864, 14.174], [3.306, 9.262, 5.972], [1.004, 9.248, 10.504], [5.31, 0.29, 8.828], [8.444, 2.309, 6.025], [2.502, 6.644, 22.813], [2.505, 0.29, 19.202], [2.497, 1.395, 22.816], [2.314, 4.895, 15.503], [5.999, 9.084, 22.872], [0.636, 5.414, 17.378], [4.246, 1.434, 20.862], [5.962, 5.538, 19.237], [9.5, 5.273, 21.342], [4.25, 2.688, 22.446], [0.751, 7.936, 22.444], [9.486, 4.388, 16.682], [7.748, 7.937, 22.443], [8.613, 2.286, 13.775], [0.632, 6.868, 18.753], [9.61, 0.23, 19.059], [7.749, 1.437, 20.861], [0.75, 2.686, 22.444], [0.816, 1.622, 18.768], [2.5, 9.085, 22.875], [4.286, 0.297, 17.229], [0.751, 4.158, 21.056], [0.746, 1.436, 20.86], [2.5, 3.836, 22.873], [9.498, 6.641, 22.814], [7.747, 6.687, 20.859], [7.1, 10.405, 14.791], [2.648, 9.372, 17.278], [5.998, 6.644, 22.814], [9.5, 3.832, 22.867], [6.208, 8.068, 19.005], [2.502, 0.023, 21.347], [9.302, 9.548, 17.42], [5.999, 1.395, 22.816], [5.999, 5.273, 21.343], [0.566, 8.745, 16.896], [0.222, 2.963, 15.879], [7.705, 6.623, 18.797], [4.179, 1.698, 18.68], [7.749, 9.41, 21.056], [6.0, 0.024, 21.346], [9.5, 9.081, 22.867], [6.0, 3.835, 22.87], [7.839, 1.868, 18.726], [4.247, 6.685, 20.857], [9.319, 7.984, 18.658], [4.429, 8.341, 17.332], [4.096, 3.062, 17.164], [9.456, 5.575, 19.286], [4.249, 4.158, 21.056], [4.249, 7.935, 22.444], [4.341, 5.596, 17.256], [3.837, 3.829, 13.048], [7.75, 2.688, 22.444], [5.935, 9.609, 17.729], [5.897, 4.196, 17.02], [4.25, 9.408, 21.057], [2.542, 5.595, 19.177], [2.638, 4.46, 17.434], [4.329, 6.918, 18.777], [9.501, 0.023, 21.344], [0.753, 9.409, 21.057], [2.5, 5.273, 21.344], [7.749, 4.16, 21.055], [6.104, 2.809, 18.622], [7.829, 2.853, 16.534], [9.629, 2.819, 18.463], [5.9, 0.352, 19.287], [9.516, 0.509, 15.768], [9.5, 1.391, 22.816], [0.748, 6.684, 20.859], [7.676, 5.354, 17.227], [0.647, 1.274, 15.349], [10.192, 3.479, 11.747], [5.705, 3.958, 15.14], [4.62, 4.408, 14.202], [1.143, 8.595, 15.228], [1.222, 10.049, 14.592], [1.432, 0.776, 16.968], [5.777, 5.791, 11.004], [5.166, 7.188, 13.122], [2.434, 6.406, 14.626], [0.64, 7.302, 14.458], [2.371, 8.027, 18.748], [8.889, 8.272, 14.669], [4.344, 6.088, 14.288], [7.594, 0.436, 17.365], [6.266, 7.936, 14.37], [7.992, 1.469, 15.284], [2.29, 2.906, 18.804], [0.813, 10.379, 13.148], [7.488, 8.58, 16.675]]}, "structure_after_r2SCAN": {"cell_angstrom": [10.5, 10.5, 28.0], "elements": "O O O O Si O O Si O O O Si O O Si O O Si O O O O O O O O O O Si O Si O Si O O Si O Si O O O O Si O Si O O Si O O Si Si Si O O Si O O O O O Si Si O Si Si O Si Si Si O O O O O O O O O O Hf Hf Hf Hf Hf O Hf O O Hf Hf O O O O O O O O Hf O O O Hf Hf O Hf O O Hf Hf O Hf O O Hf O O O O O O Hf O O Hf Hf Hf O O Hf Hf Hf O Hf O O O O O O O O O Ti O O Be Be O O Be Ti Ti O O O O O O Ti O Be O", "tags": "01000010101100001000110010110110011101110110101010101000111111100011011021212121222121112212122222112212122111122221211112211211211122221111122111111111111111111111", "positions_angstrom": [[1.927, 1.31, 7.521], [7.884, 9.113, 11.951], [3.949, 4.829, 5.749], [0.362, 1.265, 5.4], [1.901, 1.433, 5.888], [4.692, 8.739, 5.265], [6.538, 6.802, 11.949], [2.369, 4.428, 5.879], [0.356, 1.572, 13.288], [0.579, 6.617, 7.323], [4.293, 5.906, 11.623], [7.974, 7.517, 11.6], [9.398, 4.539, 7.1], [5.057, 4.369, 7.95], [8.849, 8.543, 5.945], [2.846, 0.21, 5.373], [2.467, 8.273, 15.615], [0.757, 1.27, 8.637], [10.086, 7.746, 5.224], [2.122, 8.178, 5.744], [9.011, 1.08, 11.494], [9.079, 6.841, 12.571], [7.41, 8.107, 5.312], [7.438, 3.297, 8.326], [5.229, 2.611, 9.903], [5.612, 6.641, 6.559], [2.398, 8.588, 10.561], [0.504, 9.604, 12.029], [5.364, 5.053, 6.519], [2.029, 6.096, 12.856], [3.002, 4.985, 12.146], [6.166, 9.104, 7.383], [8.04, 3.655, 6.849], [2.084, 4.281, 11.009], [0.087, 5.041, 9.449], [8.959, 8.441, 9.105], [9.86, 1.13, 7.832], [9.568, 2.217, 12.489], [3.964, 0.294, 10.976], [0.736, 2.574, 9.557], [2.357, 2.89, 5.326], [8.344, 9.902, 9.534], [7.267, 8.99, 14.985], [6.804, 4.389, 6.038], [0.62, 3.881, 10.463], [1.598, 4.3, 7.335], [4.847, 8.468, 9.879], [5.981, 8.136, 6.076], [6.526, 0.679, 11.114], [1.528, 5.65, 5.125], [5.227, 1.04, 10.217], [9.491, 1.085, 6.245], [6.06, 3.773, 9.097], [8.904, 10.156, 5.794], [3.611, 9.394, 7.571], [0.962, 7.053, 5.806], [9.176, 5.759, 15.034], [-0.051, 8.299, 9.708], [8.14, 7.34, 10.0], [1.064, 0.082, 9.63], [6.439, 4.889, 10.15], [7.951, 10.456, 11.011], [3.818, 9.162, 10.995], [8.875, 8.168, 7.519], [4.966, 9.235, 8.462], [0.256, 5.11, 7.838], [4.162, 8.665, 12.494], [9.483, 7.06, 14.13], [3.306, 9.262, 5.972], [0.937, 9.27, 10.536], [5.311, 0.289, 8.82], [8.444, 2.309, 6.025], [2.332, 6.94, 22.804], [2.344, 0.569, 19.201], [2.328, 1.691, 22.806], [2.14, 5.125, 15.504], [5.829, 9.38, 22.862], [0.458, 5.638, 17.383], [4.077, 1.73, 20.852], [5.8, 5.811, 19.23], [9.33, 5.569, 21.332], [4.08, 2.984, 22.436], [0.581, 8.232, 22.434], [9.326, 4.6, 16.639], [7.578, 8.233, 22.434], [8.462, 2.424, 13.709], [0.457, 7.122, 18.728], [9.438, 0.495, 19.041], [7.579, 1.733, 20.851], [0.58, 2.982, 22.435], [0.652, 1.874, 18.756], [2.33, 9.381, 22.866], [4.121, 0.562, 17.209], [0.581, 4.454, 21.046], [0.576, 1.732, 20.85], [2.33, 4.132, 22.864], [9.328, 6.937, 22.804], [7.577, 6.982, 20.849], [6.94, 10.58, 14.777], [2.48, 9.608, 17.219], [5.828, 6.939, 22.804], [9.33, 4.128, 22.857], [6.053, 8.336, 18.97], [2.332, 0.319, 21.337], [9.151, 9.795, 17.39], [5.829, 1.69, 22.806], [5.829, 5.569, 21.333], [0.389, 8.941, 16.851], [0.046, 3.161, 15.823], [7.548, 6.884, 18.78], [4.013, 1.944, 18.66], [7.579, 9.706, 21.046], [5.83, 0.319, 21.336], [9.33, 9.377, 22.857], [5.83, 4.131, 22.861], [7.696, 2.11, 18.69], [4.077, 6.98, 20.847], [9.159, 8.245, 18.637], [4.264, 8.608, 17.322], [3.936, 3.332, 17.185], [9.289, 5.854, 19.292], [4.079, 4.454, 21.047], [4.079, 8.231, 22.434], [4.182, 5.862, 17.249], [3.629, 3.926, 13.173], [7.58, 2.984, 22.435], [5.777, 9.868, 17.697], [5.738, 4.454, 17.033], [4.08, 9.704, 21.047], [2.375, 5.87, 19.171], [2.475, 4.729, 17.436], [4.164, 7.191, 18.757], [9.331, 0.319, 21.334], [0.583, 9.705, 21.048], [2.33, 5.568, 21.334], [7.579, 4.455, 21.045], [5.964, 3.054, 18.598], [7.713, 3.059, 16.506], [9.474, 3.08, 18.449], [5.732, 0.606, 19.263], [9.357, 0.715, 15.714], [9.33, 1.687, 22.807], [0.579, 6.98, 20.85], [7.534, 5.578, 17.233], [0.498, 1.479, 15.307], [10.059, 3.535, 11.682], [5.578, 4.146, 15.164], [4.451, 4.566, 14.262], [0.991, 8.773, 15.238], [1.124, 10.234, 14.632], [1.239, 0.995, 16.967], [5.711, 5.764, 11.047], [5.078, 7.267, 13.114], [2.292, 6.612, 14.587], [0.506, 7.506, 14.415], [2.194, 8.294, 18.709], [8.742, 8.461, 14.607], [4.213, 6.23, 14.305], [7.444, 0.669, 17.339], [6.14, 8.072, 14.368], [7.822, 1.67, 15.243], [2.104, 3.169, 18.778], [0.744, 10.514, 13.165], [7.358, 8.8, 16.651]]}, "run_times": ["melt and quench of 2 cells with the learned potential PET-MAD, 64 runs (164 atoms): 2,217 to 6,527 s each on 4 vCPUs (AMD EPYC, Intel Xeon).", "r²SCAN relaxation, 128 runs (164 atoms): 104 to 839 s each on 16 vCPUs (AMD EPYC, Intel Xeon).", "HSE06 single point, 4 runs (164 atoms): 380 to 562 s each on 16 vCPUs (AMD EPYC)."]}